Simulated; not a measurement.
{"formula": "Co(IO3)2·4H2O", "space_group": "P2_1/c", "property": "band gap", "method": {"name": "HSE06, without phonons or spin–orbit coupling, but for the values that name the coupling", "program": "dft", "known_error": "In our tests on 44 magnetic insulators of 3d metals, HSE06 missed the measured gap, mostly an edge of absorption, by 0.7 eV on average, and was usually too wide."}, "notes": ["The least direct gap is taken within one spin.", "Excitations within a partly filled d shell can absorb light far below this gap.", "That is with the moments along c, and is only an estimate, since a magnet's band edges may be other states in the two methods.", "Coordinates of k are in the reciprocal axes of the conventional cell.", "The remaining notes are on the crystal's structure and ground state.", "r²SCAN+rVV10 can choose the wrong magnetic order, or give one to a crystal that really has none."], "caution": "The crystal's structure or ground state is in some doubt; see the notes after the results.", "values": {"band_gap_eV": 4.2, "gap_type": "indirect", "valence_top_at": "zone-boundary point k = (0.5, 0.5, −0.5)", "conduction_bottom_at": "zone-boundary point k = (0.5, 0, 0)", "least_direct_gap_eV": 4.29, "least_direct_gap_at": "zone-boundary point k = (0.5, 0, 0)", "band_gap_with_spin_orbit_eV": 4.19}, "structure": {"cell": {"a": 8.325, "b": 6.277, "c": 8.364, "beta": 99.62}, "sites": [["Co", "2a", 0, 0, 0], ["H", "4e", 0.01, 0.1172, 0.3113], ["H", "4e", 0.1598, 0.5101, 0.261], ["H", "4e", 0.2684, 0.613, 0.728], ["H", "4e", 0.2799, 0.7198, 0.5568], ["I", "4e", 0.3399, 0.1854, 0.5339], ["O", "4e", 0.0659, 0.5866, 0.2898], ["O", "4e", 0.1186, 0.2131, 0.4816], ["O", "4e", 0.2412, 0.5937, 0.6099], ["O", "4e", 0.3447, 0.5789, 0.9415], ["O", "4e", 0.3492, 0.1073, 0.744]], "relaxed_in": "r²SCAN+rVV10", "starting_structure": "a measured one from the Crystallography Open Database"}, "ground_state": {"method": "r²SCAN+rVV10", "program": "dft", "energy_above_hull_meV_per_atom": 10, "band_gap_eV": 1.95, "band_gap_with_spin_orbit_eV": 1.94, "magnetic_order": "ferromagnetic", "kind_of_order_is_decided_in_this_method": false}, "notes_on_the_results": {"notes": ["Both edges belong to the minority spin.", "The gap with spin–orbit coupling is HSE06's, less the 0.01 eV that the coupling takes from the gap in r²SCAN+rVV10 on this structure.", "The remaining notes are on the crystal's structure and ground state.", "Its volume ends 6% smaller than in the measured structure from which it began. The calculation leaves out thermal and zero-point expansion.", "Learned potentials relaxed some other structures of this formula and put them higher, and DFT didn't calculate them, so one may still be lower.", "The magnetic order is undecided, since the lowest states are too close to rank with confidence."]}, "run_times": {"this_property": ["HSE06 single point with band energies (42 atoms, 16 k-points, bands at 2 k-points, spin-polarised): 3.5 min on 16 vCPUs (Intel Xeon)."]}}